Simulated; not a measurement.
{"formula": "BaGeSe2", "space_group": "C2/c", "property": "orbital make-up of the electronic states", "method": {"name": "r²SCAN+rVV10, with Löwdin's projections of the states", "program": "our DFT code", "known_error": "In our tests on 61 crystals, our DFT code and VASP agreed within 0.05 eV on a centre and 1 point on a share nine times in ten, but another choice of orbitals often changes a share by 10 to 60% of itself, and typically moves a centre by 0.1 eV, or by 0.3 for an early metal's d and 0.7 for a metal's p."}, "notes": ["Our DFT code projects the states on free atoms' orbitals, made orthogonal by Löwdin's method, and our own script averages over energy, so counts and shares are approximate.", "A shell's centre is the mean energy of the middle 80% of its filled states, over all its element's atoms, and its marks are the means around their 10% and 90% points. Its count includes its share of the bonds, so a formally empty shell has one too.", "Energies are from the valence-band top, and states are counted down to −17 eV. A shell may have gaps between its marks, so its centre is a mean and needn't be a level. Weight in a distant band can pull a mark far out, and the centre too.", "The shares of the highest filled and the lowest empty state are means over any states that are degenerate with them. Those within 0.3 eV can differ, since a flatter band nearby can outweigh that state.", "The rest of the states lies in shells that aren't named, such as most elements' outer s, or in no orbital, as between the atoms. Most metals' empty p shells aren't projected on, so their neighbours' counts and shares take in part of that weight.", "The empty d shell of Ba is projected on for the shares, and not for the counts.", "The d shell of Ba is wide enough to take in part of the neighbours' states, so its weight in the filled states can be too high.", "These states are calculated without spin–orbit coupling, which would split Ba 5p and Se 4p.", "The remaining notes are on the crystal's structure and ground state.", "The gap in r²SCAN+rVV10 is typically 20 to 30% too narrow, by our tests."], "structure": {"cell": {"a": 8.681, "b": 9.564, "c": 7.184, "beta": 121.39}, "sites": [["Ba", "4e", 0, 0.142, 0.25], ["Ge", "4e", 0, 0.5774, 0.25], ["Se", "8f", 0.2165, 0.4103, 0.2301]], "relaxed_in": "r²SCAN+rVV10", "starting_structure": "a calculated one from the Alexandria database"}, "values": {"filled_shells": {"Ba 5p": {"electrons_per_atom": 6.0, "centre_eV": -12.71, "lower_mark_eV": -13.5, "upper_mark_eV": -11.7}, "Ge 4s": {"electrons_per_atom": 1.8, "centre_eV": -6.43, "lower_mark_eV": -10.5, "upper_mark_eV": -0.5}, "Ge 4p": {"electrons_per_atom": 2.0, "centre_eV": null, "lower_mark_eV": null, "upper_mark_eV": -0.8}, "Se 4p": {"electrons_per_atom": 4.9, "centre_eV": -1.98, "lower_mark_eV": -4.5, "upper_mark_eV": -0.6}}, "shares_within_0.3_eV_of_the_valence_band_top_percent": {"Se 4p": 58, "Ge 4s": 20, "Ge 4p": 12, "Ba 5d": 8, "the rest": 2}, "shares_within_0.3_eV_of_the_conduction_band_bottom_percent": {"Ge 4p": 57, "Ba 5d": 21, "Se 4p": 8, "Ge 4s": 4, "the rest": 10}, "shares_of_the_highest_filled_state_percent": {"Se 4p": 54, "Ge 4s": 26, "Ba 5d": 13, "Ge 4p": 5, "the rest": 2}, "shares_of_the_lowest_empty_state_percent": {"Ge 4p": 61, "Ba 5d": 18, "Se 4p": 6, "Ge 4s": 4, "the rest": 11}}, "ground_state": {"method": "r²SCAN+rVV10", "program": "our DFT code", "energy_above_hull_meV_per_atom": 154, "magnetic_order": "none"}, "notes_on_the_results": {"notes": ["Part of Ge 4p lies far down, among the s bands, which pull its lower mark down to −10.9 eV, and can pull its centre too, which comes out at −3.25 eV, so neither is given as a value.", "The highest energy at which Ba 5p holds most of the states is −12.33 eV, with no empty range between that and the next filled states."]}, "run_times": {"this_property": ["Our DFT code, r²SCAN+rVV10 single point with density of states, 2 runs (8 atoms, 100 k-points, 900-point k-mesh for the density of states): 30 s each on 16 vCPUs (AMD EPYC).", "Of these, the runs added for the analysis of the shells (methods run: r²SCAN+rVV10) used 8.0 vCPU-minutes.", "Of these, the runs added for the analysis of the band edges (methods run: r²SCAN+rVV10) used 8.0 vCPU-minutes.", "A calculation may also rest on runs that weren't added for it."]}}